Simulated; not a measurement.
{"formula": "Ba3O2S", "space_group": "P-3m1", "property": "dielectric response", "method": {"name": "r²SCAN perturbation theory, at 0 K", "program": "dft", "known_error": "In our tests against measurements, in r²SCAN, electronic permittivities of main-group and closed-shell compounds were typically 4% too high (65 crystals), and static ones over 40 were from 6 to 130% too high, the largest worst (8, mostly measured at room temperature)."}, "notes": ["The indices and the reflectance, at normal incidence, hold well below the gap and above the vibrations, and the polarisability is by Clausius and Mossotti's relation. A single permittivity is a mean over directions, and the single index and the reflectance follow from the mean electronic permittivity. The principal indices are listed lowest first, and the birefringence is their spread.", "Tensors have x along a and y in the plane of a and b, and a Born tensor is that of the atom at its site's listed position, with a row for each direction of the field. An element's sites are numbered in the structure's order.", "The listed frequencies are harmonic, at Γ and transverse, with each degenerate set given once. Stability away from Γ wasn't calculated.", "The remaining notes are on the crystal's structure and ground state.", "The gap in r²SCAN is typically 20 to 30% too narrow, by our tests."], "values": {"static_permittivity": 43.9, "electronic_permittivity": 4.24, "ionic_permittivity": 39.7, "refractive_index": 2.06, "principal_refractive_indices": [2.059, 2.059, 2.063], "birefringence": 0.004, "reflectance_below_the_gap": 0.12, "electronic_polarisability_Å3_per_formula_unit": 18.4, "static_permittivity_tensor": [[52.5, 0, 0], [0, 52.5, 0], [0, 0, 26.7]], "electronic_permittivity_tensor": [[4.24, 0, 0], [0, 4.24, 0], [0, 0, 4.25]], "born_charges_e": [{"site": "Ba1", "mean": 2.77, "tensor": [[2.74, 0, 0], [0, 2.74, 0], [0, 0, 2.82]]}, {"site": "Ba2", "mean": 2.64, "tensor": [[2.63, 0, 0], [0, 2.63, 0], [0, 0, 2.66]]}, {"site": "O", "mean": -2.79, "tensor": [[-2.77, 0, 0], [0, -2.77, 0], [0, 0, -2.82]]}, {"site": "S", "mean": -2.48, "tensor": [[-2.47, 0, 0], [0, -2.47, 0], [0, 0, -2.5]]}], "infrared_active_frequencies_cm-1": [47, 104, 121, 139, 173, 307], "permittivity_that_each_adds": [7.38, 24.6, 0.0, 7.44, 0.17, 0.05], "other_optical_frequencies_cm-1": [63, 130, 177, 355], "highest_polar_longitudinal_frequency_cm-1": 363}, "structure": {"cell": {"a": 4.107, "c": 10.147}, "sites": [["Ba", "1a", 0, 0, 0], ["Ba", "2d", "1/3", "2/3", 0.3024], ["O", "2d", "1/3", "2/3", 0.8487], ["S", "1b", 0, 0, 0.5]], "relaxed_in": "r²SCAN", "starting_structure": "a calculated one from the Open Quantum Materials Database"}, "ground_state": {"method": "r²SCAN", "program": "dft", "energy_above_hull_meV_per_atom": 76, "magnetic_order": "none"}, "notes_on_the_results": {"notes": ["Of the 39.7 that the ions add to the mean permittivity, 24.6 comes from the vibration at 104 cm⁻¹ (kinetic energy 81% O and 14% Ba), 7.44 from that at 139 cm⁻¹ (59% O, 28% S and 13% Ba) and 7.38 from that at 47 cm⁻¹ (95% Ba). The polar vibrations' mean frequency, weighted by what each adds and taken over inverse squares, is 81 cm⁻¹.", "The lowest optical vibration's kinetic energy is 95% Ba, and the highest one's 96% O.", "The structure's symmetry forbids piezoelectricity."]}, "run_times": {"this_property": ["r²SCAN DFPT Γ-point phonons, permittivity and Born charges with their ground state (6 atoms, 144 k-points, further k-points of its own for the field's response): 12 s on 16 vCPUs (Intel Xeon)."]}}